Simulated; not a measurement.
{"formula": "CrNi14Ga", "space_group": "P4/mmm", "property": "magnetic ground state among collinear orders", "method": {"name": "r²SCAN", "program": "dft", "known_error": "On metals of V to Ni other than oxides and halides in our tests, it told rightly whether a magnet has a net moment or is an antiferromagnet in 82 of 96, made strong magnets' net moments 14% too large on average, and gave moments to 13 of 22 that have no magnetic order. Its competing phases and elements may have used any of our builds. Put on one zero, their energies agreed within 0.13 meV per atom in nine of ten, but about one magnetic run in fifty ended in another state."}, "notes": ["The moments are spins alone, and a site's is that within a sphere whose radius is about 0.4 of its atom's shortest bond.", "A label such as Ni1 counts that element's sites, in the structure's order.", "Moments that are too large can reverse the polarisation's sign, as they do in iron.", "r²SCAN puts the magnetic metals Cr, Fe and Co too low in energy beside many of their compounds, so one that has been made can seem unstable, most of all where that element is among its competing phases.", "In our tests r²SCAN made most magnetic metals' net moments too large, a few by over half. A weak moment can be several times too large, and even a large one may not be real."], "caution": "Some of these results are doubtful; see the notes after them.", "values": {"magnetic_order": "ferrimagnetic", "kind_of_order_is_decided_in_this_method": true, "net_moment_μB_per_formula_unit": 5.26, "magnetisation_T": 0.35, "site_moments_μB": {"Cr": -2.63, "Ni1": 0.99, "Ni2": 0.87, "Ni3": 0.74, "Ni4": 0.37, "Ni5": 0.59}, "spin_polarisation_at_fermi_level_percent": -70, "list_of_orders": [{"order": "the ground state's order (spins opposed in all of the Cr–Ni1 pairs at 3.51 Å, none of the Cr–Cr pairs at 4.96 Å and none of the Ni1–Ni1 pairs at 4.96 Å)", "energy_meV_per_magnetic_atom": -8.2}, {"order": "parallel spins", "energy_meV_per_magnetic_atom": 0}, {"order": "spins opposed in half of the Cr–Ni1 pairs at 3.51 Å, none of the Cr–Cr pairs at 4.96 Å and none of the Ni1–Ni1 pairs at 4.96 Å", "energy_meV_per_magnetic_atom": 0.5}]}, "structure": {"cell": {"a": 4.96, "c": 7.034}, "sites": [["Cr", "1a", 0, 0, 0], ["Ni", "1b", 0, 0, 0.5], ["Ni", "1d", 0.5, 0.5, 0.5], ["Ni", "2e", 0, 0.5, 0.5], ["Ni", "2f", 0, 0.5, 0], ["Ni", "8r", 0.2493, 0.2493, 0.2551], ["Ga", "1c", 0.5, 0.5, 0]], "relaxed_in": "r²SCAN", "starting_structure": "a calculated one from the Alexandria database"}, "ground_state": {"method": "r²SCAN", "program": "dft", "energy_above_hull_meV_per_atom": 23}, "notes_on_the_results": {"notes": ["By their coarse meshes of k-points, the list's energies can be several meV off.", "The polarisation is averaged over about 0.1 eV, and is negative since it favours the minority spin.", "Spins are parallel out to 2.48 Å, and opposed in all of the Cr–Ni5 pairs at 2.51 Å and in none of the Ni5–Ni5 pairs at 3.45 Å. That leaves out the Ni atoms with smaller moments.", "This is the lowest state found from 13 collinear starts. The list's distances and energies, per magnetic atom, are from rougher runs with fewer k-points, on the structure relaxed from parallel spins. With the two compared states relaxed and with the full k-points, this state lies 8.4 meV per magnetic atom below parallel spins. The list leaves out further states, from +30 up. The atoms that count as magnetic here are all of the Cr and 6/7 of the Ni."]}}